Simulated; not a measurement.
{"formula": "Ta3SeIBr6", "space_group": "P3m1", "property": "effective masses", "method": {"name": "r²SCAN+rVV10 without spin–orbit coupling or phonons, as the bare bands' conductivity masses, averaged over each edge's carriers at 300 K", "program": "The DFT code and BoltzTraP2 26.3.1", "known_error": "We have no test on bands as narrow as its holes', whose masses depend strongly on the functional, and whose real carriers often hop as small polarons, while in our tests the electrons' masses of 12 semiconductors were 8% off HSE06's."}, "notes": ["A carrier's mass is the harmonic mean over directions.", "The distance to the next band is the least at one k-point, among the states within 0.1 eV of the edge."], "caution": "The crystal's structure or ground state is in some doubt; see the notes after the results.", "structure": {"cell": {"a": 7.191, "c": 6.487}, "sites": [["Ta", "3d", 0.133, 0.867, 0], ["Se", "1a", 0, 0, 0.294], ["I", "1b", "1/3", "2/3", 0.753], ["Br", "3d", 0.501, 0.499, 0.2149], ["Br", "3d", 0.8322, 0.1678, 0.7409]], "relaxed_in": "r²SCAN+rVV10", "starting_structure": "a calculated one, made by putting other elements into a structure from the Materials Project or the Crystallography Open Database and relaxing it with the learned potential PET-OMat"}, "values": {"electron_mass_mₑ": 2.9, "electron_masses_by_direction_mₑ": {"in the ab plane": 8.9, "along c": 1.2}, "electron_density_of_states_mass_mₑ": 6.1, "effective_density_of_conduction_states_at_300_K_per_cm3": 3.7e+20, "conduction_bottom_at": "M", "distance_to_the_next_conduction_band_eV": 0.93, "hole_mass_mₑ": 6.3, "hole_masses_by_direction_mₑ": {"in the ab plane": 6.4, "along c": 6.2}, "hole_density_of_states_mass_mₑ": 11, "effective_density_of_valence_states_at_300_K_per_cm3": 8.7e+20, "valence_top_at": "M", "distance_to_the_next_valence_band_eV": 0.0}, "ground_state": {"method": "r²SCAN+rVV10", "program": "dft", "energy_above_hull_meV_per_atom": 2, "magnetic_order": "none"}, "notes_on_the_results": {"notes": ["The remaining notes are on the crystal's structure and ground state.", "At its size, the gap in r²SCAN+rVV10 is typically 20 to 40% too narrow, by our tests, and can be under half the real one."]}, "run_times": {"this_property": ["r²SCAN+rVV10 single point with band energies, 5 runs (11 atoms, 5×5×5 k-mesh): from 11 s (bands at 27 k-points) to 35 s (bands at 320 k-points) on 16 vCPUs (Intel Xeon), summing to 1.9 min.", "BoltzTraP2, band interpolation and Boltzmann transport (11 atoms, 3 bands, 408 irreducible k-points): 4 s on 4 vCPUs (Intel Xeon).", "Together these used 31 vCPU-minutes."]}}